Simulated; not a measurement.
{"formula": "Ag3CrO4F", "space_group": "P-43m", "property": "large polarons", "method": {"name": "r²SCAN, by Fröhlich's model and Feynman's solution of it, from the band masses, the Born charges and the vibrations at Γ", "program": "dft", "known_error": "In our tests on six simple semiconductors and halides, the electrons' coupling lay within 20% of the value that follows from measurements in five (listed by Devreese, arXiv:cond-mat/0004497) and was half of it in CuCl (whose measured phonon we took from memory), and holes, edges of d or f bands and compounds of Pb, Bi or Po weren't tested."}, "notes": ["Masses are in electron masses, at the polar phonons' energy from each band edge, and α is the Fröhlich coupling. The model leaves out short-range forces, which can trap a carrier whatever its α.", "The remaining notes are on the crystal's structure and ground state.", "The gap in r²SCAN is typically 20 to 30% too narrow, by our tests."], "caution": "Some of these results are doubtful; see the notes after them.", "structure": {"cell": {"a": 5.033}, "sites": [["Ag", "3c", 0, 0.5, 0.5], ["Cr", "1a", 0, 0, 0], ["O", "4e", 0.1896, 0.1896, 0.1896], ["F", "1b", 0.5, 0.5, 0.5]], "relaxed_in": "r²SCAN", "starting_structure": "a calculated one, made by putting other elements into a structure from the Materials Project or the Crystallography Open Database and relaxing it with the learned potential PET-OMat"}, "values": {"electron_frohlich_coupling": 3.0, "electron_polaron_binding_meV": 108, "electron_polaron_mass_m_e": 4.8, "hole_frohlich_coupling": 2.2, "hole_polaron_binding_meV": 79, "hole_polaron_mass_m_e": 2.1, "mean_longitudinal_polar_phonon_meV": 35}, "ground_state": {"method": "r²SCAN", "program": "dft", "energy_above_hull_meV_per_atom": 12, "magnetic_order": "none"}, "notes_on_the_results": {"notes": ["ε∞ is 5.50 and ε₀ is 10.8, and 1/ε∞ − 1/ε₀, as a mean over directions, is 0.0890. The longitudinal polar modes that screen most lie between 19 and 114 meV. One mean stands for them only roughly.", "Electrons, at Γ: the conductivity mass is 2.6, and α uses ⟨√m⟩² = 2.6, over 2 bands. Summed over the polar modes, α is 3.00, and with a mean phonon of 35 meV the length √(ħ/2mω) is 6.5 Å. The polaron is bound by 108 meV, and its mass is 4.8. The bands' mixing, which is left out, would make the polaron heavier.", "Holes, at M: the conductivity mass is 1.3, and α uses ⟨√m⟩² = 1.4. Summed over the polar modes, α is 2.20, and with a mean phonon of 35 meV the length √(ħ/2mω) is 8.9 Å. The polaron is bound by 78.7 meV, and its mass is 2.1.", "With so narrow a calculated gap, ε∞ and a light band's mass can be far off, and the polarons' values with them."]}, "run_times": {"this_property": ["r²SCAN DFPT Γ-point phonons, permittivity and Born charges with their ground state (9 atoms, 108 k-points, further k-points of its own for the field's response): 50 s on 4 vCPUs (AMD EPYC).", "r²SCAN single point with band energies, 2 runs (9 atoms, 5×5×5 k-mesh, bands at 49 k-points): 9 s each on 4 vCPUs (AMD EPYC).", "Together these used 4.5 vCPU-minutes."]}}